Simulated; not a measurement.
{"formula": "GaSeCl", "space_group": "Pmn2_1", "property": "spin–orbit splittings at the band edges", "method": {"name": "r²SCAN with spin–orbit coupling", "program": "dft", "known_error": "In our tests on 11 semiconductors with no atom heavier than tellurium, r²SCAN's split-off energies were typically 5% under the measured ones (in Carrier and Wei, arXiv:cond-mat/0403409), while its gaps are usually too narrow, and its spin splittings have had only one test against measurement (Sakano et al., arXiv:1205.3005)."}, "notes": ["The bands, and so the gap, were made self-consistent with spin–orbit coupling, with no atom moved.", "The remaining notes are on the crystal's structure and ground state.", "The gap in r²SCAN+rVV10 is typically 20 to 30% too narrow, by our tests."], "values": {"r²SCAN_gap_without_the_coupling_eV": 3.27, "r²SCAN_gap_with_the_coupling_eV": 3.19, "valence_top_at": "Γ", "conduction_bottom_at": "Γ", "valence_spin_splitting_meV": 0, "valence_spin_splitting_coefficient_α_eV_Å": 0.08, "conduction_spin_splitting_meV": 0, "conduction_spin_splitting_coefficient_α_eV_Å": 0.23}, "structure": {"cell": {"a": 3.793, "b": 7.459, "c": 5.437}, "sites": [["Ga", "2a", 0, 0.1253, 0], ["Se", "2a", 0, 0.8438, 0.2223], ["Cl", "2a", 0, 0.358, 0.2338]], "relaxed_in": "r²SCAN+rVV10", "starting_structure": "a calculated one from the Alexandria database"}, "ground_state": {"method": "r²SCAN+rVV10", "program": "dft", "energy_above_hull_meV_per_atom": 0, "magnetic_order": "none"}, "notes_on_the_results": {"notes": ["Without the coupling, neither edge is a threefold level that lies clear of the other bands, so no split-off energy is given.", "Spins at the valence edge: the band's two branches lie within 1 meV of each other. Near Γ they part by 2αk, with a linear coefficient α of 0.08 eV Å along [1 0 0] and next to nothing across it. The two branches carry next to no spin. What they have is about 6% of a full spin, and its share on one axis, 100%, doesn't count.", "Spins at the conduction edge: the band's two branches lie within 1 meV of each other. Near Γ they part by 2αk, with a linear coefficient α of 0.23 eV Å along [1 0 0], 0.08 along [0 1 0], and next to nothing at right angles to both. The spins mix Rashba's pattern with Dresselhaus's. Their component along any one axis makes up at most 89% of their squared length, with each direction of k weighted by its splitting squared. Rashba's pattern makes up 81% of the spins' squared length, with the same weights."]}, "run_times": {"this_property": ["r²SCAN single point, 2 runs (6 atoms): 6 s (60 k-points) and 13 s (240 k-points) on 4 vCPUs (AMD EPYC).", "r²SCAN single point with band energies, 2 runs (6 atoms, 60 k-points): 7 s (bands at 15 k-points) and 11 s (bands at 88 k-points) on 4 vCPUs (AMD EPYC).", "r²SCAN+SOC single point with band energies (6 atoms, 60 k-points, with a search for the band edges over many further k-points): 16 s on 16 vCPUs (AMD EPYC).", "Together these used 6.7 vCPU-minutes."]}}